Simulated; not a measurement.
{"formula": "AgNb(PO4)2", "space_group": "C2/m", "property": "electronic permittivity and Born charges", "method": {"name": "HSE06 perturbation theory, with the ions held, on the structure from r²SCAN", "program": "dft", "known_error": "In our tests of HSE06 on 19 crystals without moments, the electronic permittivity was typically 2% from the measured one, and at worst 35% too low."}, "notes": ["The indices and the reflectance, at normal incidence, hold well below the gap and above the vibrations, and the polarisability is by Clausius and Mossotti's relation. A single permittivity is a mean over directions, and the single index and the reflectance follow from the mean electronic permittivity. The principal indices are listed lowest first, and the birefringence is their spread.", "Tensors have x along a and y in the plane of a and b, and a Born tensor is that of the atom at its site's listed position, with a row for each direction of the field. An element's sites are numbered in the structure's order.", "The structure's stability wasn't tested in HSE06.", "The remaining notes are on the crystal's structure and ground state.", "r²SCAN puts Cu's and Ag's filled d levels too high, so such a compound's gap is typically 0.8 to 1.5 eV too narrow, and can close."], "structure": {"cell": {"a": 8.635, "b": 5.275, "c": 8.038, "beta": 98.95}, "sites": [["Ag", "2a", 0, 0, 0], ["Nb", "2c", 0, 0, 0.5], ["P", "4i", 0.3177, 0, 0.2892], ["O", "4i", 0.1997, 0, 0.4176], ["O", "4i", 0.2401, 0, 0.1112], ["O", "8j", 0.076, 0.2647, 0.6672]], "relaxed_in": "r²SCAN", "starting_structure": "a calculated one from the Alexandria database"}, "values": {"electronic_permittivity": 3.06, "refractive_index": 1.75, "principal_refractive_indices": [1.697, 1.757, 1.796], "birefringence": 0.1, "reflectance_below_the_gap": 0.074, "electronic_polarisability_Å3_per_formula_unit": 17.6, "electronic_permittivity_tensor": [[3.21, 0, 0.08], [0, 3.09, 0], [0.08, 0, 2.9]], "born_charges_e": [{"site": "Ag", "mean": 1.14, "tensor": [[1.42, 0, 0.2], [0, 0.63, 0], [0.47, 0, 1.36]]}, {"site": "Nb", "mean": 6.73, "tensor": [[7.5, 0, 1.36], [0, 7.43, 0], [-0.73, 0, 5.25]]}, {"site": "P", "mean": 4.62, "tensor": [[4.96, 0, -0.26], [0, 5.05, 0], [0.5, 0, 3.85]]}, {"site": "O1", "mean": -2.31, "tensor": [[-4.28, 0, 1.52], [0, -1.15, 0], [1.13, 0, -1.49]]}, {"site": "O2", "mean": -1.58, "tensor": [[-1.54, 0, -0.44], [0, -1.09, 0], [-0.6, 0, -2.1]]}, {"site": "O3", "mean": -2.34, "tensor": [[-1.8, -1.3, -0.8], [-1.16, -3.42, -1.42], [-0.45, -0.91, -1.78]]}]}, "ground_state": {"method": "r²SCAN", "program": "dft", "energy_above_hull_meV_per_atom": 16, "magnetic_order": "none"}, "run_times": {"this_property": ["HSE06 single point (12 atoms, 24 k-points): 10 s on 16 vCPUs (AMD EPYC).", "HSE06 DFPT permittivity and Born charges with their ground state (12 atoms, 24 k-points, further k-points of its own for the field's response): 38 s on 16 vCPUs (AMD EPYC).", "Together these used 13 vCPU-minutes."]}}